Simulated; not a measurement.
{"formula": "Co4GaAl3", "space_group": "Pmmm", "property": "relaxed structure and formation energy", "method": {"name": "r²SCAN", "program": "dft", "known_error": "On magnetic metals in our tests, it missed measured formation enthalpies by 0.08 eV per atom and volumes by 2% on average. Its competing phases and elements may have used one too. Put on one zero, their energies agreed within 0.13 meV per atom in nine of ten, but about one magnetic run in fifty ended in another state."}, "notes": ["A learned potential took the relaxation's first steps, and DFT finished it. No distortion of lower symmetry was looked for, except any that an order of spins or orbitals brings, so the crystal may be unstable against one.", "The hull is built from a list of measured and predicted phases of these elements, in the same method. Most of those were relaxed by a learned potential and then loosely by DFT, which in a few left the potential's cell as it was.", "In our tests the cohesive energies of 22 transition metals missed by 0.4 eV per atom on average, and a compound carries its elements' errors in proportion.", "The states at the Fermi level are averaged over about 0.1 eV.", "A label such as Co1 counts that element's sites, in the structure's order.", "The formation energy is relative to ferromagnetic fcc Co (lower in r²SCAN than its usual form), α-Ga and fcc Al.", "Our list of phases has no other structure of this formula, so none was compared.", "r²SCAN puts the magnetic metals Cr, Fe and Co too low in energy beside many of their compounds, so one that has been made can seem unstable, most of all where that element is among its competing phases. In our tests, the formation energies of CoSb, Co₂P, Zr₂Co, HfCo₂, FeGe, FeSi and Cr₃Si lay about 0.1 to 0.2 eV per atom above measured ones, but those of Pt's alloys with Cr or Fe (CrPt₃, FePt, FePt₃ and Fe₃Pt) lay about as far below.", "r²SCAN can give a metal moments that are too large, or that the real one lacks, and can choose the wrong order."], "caution": "Some of these results are doubtful; see the notes after them.", "structure": {"cell": {"a": 2.899, "b": 3.974, "c": 7.951}, "sites": [["Co", "1a", 0, 0, 0], ["Co", "1c", 0, 0, 0.5], ["Co", "2r", 0, 0.5, 0.25], ["Ga", "1f", 0.5, 0.5, 0], ["Al", "1h", 0.5, 0.5, 0.5], ["Al", "2s", 0.5, 0, 0.2519]], "relaxed_in": "r²SCAN", "before_relaxation": {"source": "a calculated one from the Alexandria database", "space_group": "Pmmm", "cell": {"a": 2.865, "b": 4.038, "c": 8.078}, "sites": [["Co", "1a", 0, 0, 0], ["Co", "1c", 0, 0, 0.5], ["Co", "2r", 0, 0.5, 0.2505], ["Ga", "1f", 0.5, 0.5, 0], ["Al", "1h", 0.5, 0.5, 0.5], ["Al", "2s", 0.5, 0, 0.2521]]}}, "values": {"formation_energy_eV_per_atom": -0.451, "energy_above_hull_meV_per_atom": 0, "cohesive_energy_eV_per_atom": 4.52, "band_gap_eV": 0.0, "states_at_fermi_level_per_eV_per_atom": 0.19, "unenhanced_sommerfeld_coefficient_mJ_per_K2_per_mol_of_atoms": 0.45, "density_g_per_cm3": 7.01, "volume_Å3_per_atom": 11.45, "magnetic_order": "ferrimagnetic", "kind_of_order_is_decided_in_this_method": false, "net_moment_μB_per_formula_unit": 0.0, "dimensions_of_bonding": 3, "is_polar": false, "nearest_neighbours_Å": {"Co–Al": 2.45, "Co–Ga": 2.46}, "neighbours": {"Co1": "4 Ga at 2.46 Å, 4 Al at 2.47 Å and 6 Co (4 at 2.81 and 2 at 2.90 Å)", "Co2": "8 Al (4 at 2.45 and 4 at 2.46 Å) and 4 Co at 2.81 Å", "Co3": "6 Al at 2.46 Å, 2 Ga at 2.46 Å and 6 Co (4 at 2.81 and 2 at 2.90 Å)", "Ga": "8 Co at 2.46 Å, 4 Al at 2.82 Å and 2 Ga at 2.90 Å", "Al1": "8 Co at 2.46 Å and 6 Al (4 at 2.80 and 2 at 2.90 Å)", "Al2": "8 Co (2 at 2.45, 4 at 2.46 and 2 at 2.47 Å), 2 Al at 2.80 Å and 2 Ga at 2.82 Å"}, "lowest_mixture_of_other_formulas": [{"formula": "CoAl", "space_group": "Pm-3m", "share_of_atoms": 0.5, "formation_energy_eV_per_atom": -0.537, "structure_is_from": "the Materials Project"}, {"formula": "Co2GaAl", "space_group": "P4/mmm", "share_of_atoms": 0.5, "formation_energy_eV_per_atom": -0.365, "structure_is_from": "the Materials Project"}], "energy_above_that_mixture_meV_per_atom": 0}, "notes_on_the_results": {"notes": ["Another order lies about as low in the rougher runs, and the net moment is small, so the kind of order isn't decided.", "The relaxed crystal is itself among the listed phases, one from Alexandria.", "Its electrons could fill whole bands, but these overlap the next by at least 1.42 eV."]}, "run_times": {"relaxation_and_ground_state": ["The learned potential PET-OMat, first guess at the structure, which DFT may not use (8 atoms): 8 s on 4 vCPUs (Intel Xeon).", "r²SCAN single point (8 atoms, 96 k-points, spin-polarised): 53 s on 4 vCPUs (AMD EPYC).", "r²SCAN single point, 5 runs (16 atoms, spin-polarised): from 12 s (256 k-points, light settings) to 93 s (500 k-points) on 16 vCPUs (AMD EPYC), summing to 3.4 min.", "r²SCAN relaxation, 3 runs (spin-polarised, 5 steps): from 74 s (8 atoms, 420 k-points) to 2.6 min (16 atoms, 240 k-points) on 16 vCPUs (AMD EPYC), summing to 6.1 min.", "r²SCAN single point, 2 runs (8 atoms, 512 k-points, light settings): 9 s and 14 s (spin-polarised) on 4 vCPUs (AMD EPYC).", "r²SCAN single point, 8 runs (spin-polarised): from 9 s (16 atoms, 256 k-points, light settings) to 18 s (32 atoms, 128 k-points, light settings) on 16 vCPUs (AMD EPYC), summing to 1.8 min.", "r²SCAN relaxation, 4 runs (spin-polarised): from 12 s (16 atoms, 210 k-points, 5 steps) to 36 s (32 atoms, 120 k-points, 5 steps) on 16 vCPUs (AMD EPYC), summing to 87 s.", "r²SCAN single point with band energies (8 atoms, 936 k-points, bands at 388 k-points, spin-polarised): 15 s on 16 vCPUs (AMD EPYC).", "Together these used 3.6 vCPU-hours."]}}